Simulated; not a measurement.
{"material": "amorphous SiO₂/largely crystalline HfO₂ with an oxide layer of 50% Ra and 50% Zr", "family": "dipole layers between amorphous silica and largely crystalline hafnia", "design": {"dopant": "Zr", "codopant": "Ra", "share": 50}, "added_cations_1e14_per_cm2": {"Ra": 3.63, "Zr": 3.63}, "method": "Learned potentials made this structure. NEP89 quenched the two films, and PET-MAD relaxed them, and then, with every mass set to 25 u, melted the middle of the stack at 5000 K, held it at 3200 K for 4.5 ps, cooled it to 1400 K in 9 ps and then to 100 K, and relaxed it. r²SCAN at 500 eV (PAW, Γ point, dipole correction) then relaxed it for up to 12 steps, towards 0.12 eV/Å. Atoms tagged 0 stayed where the potentials put them, and those tagged 2 moved as one body. The undoped stacks' and crystalline oxides' values were calculated beforehand in the DFT code, with the same PAW files. A threshold shift is the vacuum step of a blank, which is the same stack with a layer of HfO₂, less this stack's.", "check_against_measurements": "This method missed its check: for six elements, differences between mean shifts were 0.32 V off, where 0.25 was allowed and predicting no change gives 0.44. That supports a large change's direction, and not its size. The other quantities are unchecked. No measured shift was compared for Ra. No measured shift was compared for Zr.", "limits": "There is no silicon channel, gate metal or fixed charge, and the layer was put at the interface by hand. The potentials have no explicit long-range electrostatics. PET-MAD's energies favour large dipoles more than r²SCAN's do, so it probably exaggerates differences between layers. The slab's free faces can set its gap. The melt's height is fixed by an assumed volume for each oxide, which the added thickness mostly repeats.", "note": "This is one small glass. Its step scatters from glass to glass by 0.6 to 1.2 V, depending on the layer, so only the mean of many is a prediction. A state's shares are as the DFT code divides it among the atoms, and another division would give other shares.", "zero_of_the_shifts": "The blank only adds HfO₂ to HfO₂, which should shift nothing, yet its vacuum step lies 0.26 ± 0.05 V from that of the stack with no layer, for an unknown cause. So the zero of these shifts is unsure by about that much, and those from the blank were mostly more negative than the measured ones.", "threshold_shift_of_all_cells_V": {"mean": -0.737, "standard_error": 0.071, "cells": 128, "mean_from_the_stack_with_no_layer": -0.472}, "r2SCAN": {"vacuum_step_hafnia_less_silica_eV": -1.066, "slab_gap_eV": 3.747, "highest_filled_state_shares": {"O": 0.92, "Si": 0.0, "Hf": 0.01, "Zr": 0.02, "Ra": 0.05}, "lowest_empty_state_shares": {"O": 0.4, "Si": 0.02, "Hf": 0.01, "Zr": 0.5, "Ra": 0.06}, "threshold_shift_V": 0.115, "largest_force_left_eV_per_angstrom": 0.061, "dopants": {"Ra": {"effective_coordination_number": 5.15, "oxygen_bond_angstrom": 2.753, "share_of_its_oxygens_on_Si": 0.12, "share_of_its_oxygens_on_Hf": 0.75}, "Zr": {"effective_coordination_number": 4.93, "oxygen_bond_angstrom": 2.06, "share_of_its_oxygens_on_Si": 0.38, "share_of_its_oxygens_on_Hf": 0.38}}, "Si_O_Si_bridges": 45, "oxygens_on_one_Si": 6, "O_O_bonds": 0}, "structure_from_the_learned_potentials": {"cell_angstrom": [10.5, 10.5, 29.0], "elements": "O O O O Si O O Si O O O Si O O Si O O Si O O O O O O O O O O Si O Si O Si O O Si O Si O O O O Si O Si O O Si O O Si Si Si O O Si O O O O O Si Si O Si Si O Si Si Si O O O O O O O O O O Hf Hf Hf Hf Hf O Hf O O Hf Hf O O O O O O O O Hf O O O Hf Hf O Hf O O Hf Hf O Hf O O Hf O O O O O O Hf O O Hf Hf Hf O O Hf Hf Hf O Hf O O O O O O O O O Zr Ra O O O O O O O O Ra Ra O Zr Zr O O Ra Zr O", "tags": "01000010101100001000110010110110011101110110101010101000111111100011011021212121222121112212122222112212122111122221211112211211211122221111122111111111111111111111", "positions_angstrom": [[1.927, 1.31, 7.406], [8.277, 9.467, 12.484], [3.949, 4.829, 5.635], [0.362, 1.265, 5.285], [1.901, 1.433, 5.773], [4.692, 8.739, 5.15], [6.287, 6.37, 11.895], [2.369, 4.428, 5.765], [1.413, 1.402, 12.018], [0.579, 6.617, 7.208], [0.86, 6.175, 11.707], [4.868, 5.485, 11.868], [9.398, 4.539, 6.986], [5.057, 4.369, 7.835], [8.849, 8.543, 5.83], [2.846, 0.21, 5.258], [0.882, 9.327, 11.609], [0.757, 1.27, 8.522], [10.086, 7.746, 5.109], [2.122, 8.178, 5.63], [9.564, 0.747, 11.157], [8.785, 5.554, 11.386], [7.41, 8.107, 5.197], [7.438, 3.297, 8.211], [5.377, 2.515, 9.636], [5.612, 6.641, 6.444], [4.833, 8.011, 9.399], [2.241, 7.978, 9.714], [5.364, 5.053, 6.404], [0.153, 3.737, 11.578], [4.071, 2.847, 12.368], [6.166, 9.104, 7.269], [8.04, 3.655, 6.734], [2.788, 3.396, 11.493], [0.022, 5.138, 9.33], [8.704, 8.27, 9.013], [9.86, 1.13, 7.718], [0.271, 0.264, 12.147], [4.485, 1.368, 11.769], [1.036, 2.44, 9.578], [2.357, 2.89, 5.211], [8.112, 9.622, 9.68], [7.384, 6.018, 10.698], [6.804, 4.389, 5.923], [1.352, 2.75, 11.136], [1.598, 4.3, 7.22], [3.483, 8.103, 11.951], [5.981, 8.136, 5.961], [6.898, 0.844, 11.133], [1.528, 5.65, 5.01], [5.463, 1.134, 10.458], [9.491, 1.085, 6.13], [6.079, 3.751, 8.924], [8.904, 10.156, 5.679], [3.611, 9.394, 7.456], [0.962, 7.053, 5.691], [5.263, 3.92, 12.008], [10.172, 8.042, 9.652], [7.724, 7.102, 9.566], [1.002, 10.322, 9.234], [6.576, 4.856, 9.964], [8.185, 10.356, 11.149], [3.647, 7.561, 10.402], [8.875, 8.168, 7.404], [4.966, 9.235, 8.348], [0.256, 5.11, 7.724], [3.957, 5.965, 10.594], [10.322, 5.194, 10.942], [3.306, 9.262, 5.857], [0.966, 8.926, 10.015], [5.077, 0.004, 9.372], [8.444, 2.309, 5.91], [2.482, 6.482, 23.928], [2.44, 0.042, 20.335], [2.478, 1.233, 23.931], [7.832, 0.112, 18.29], [5.98, 8.922, 23.987], [9.683, 2.454, 19.697], [4.227, 1.272, 21.977], [0.678, 7.999, 14.053], [9.481, 5.111, 22.457], [4.23, 2.526, 23.561], [0.731, 7.774, 23.558], [9.32, 4.02, 18.487], [7.729, 7.775, 23.558], [0.616, 10.25, 18.312], [0.757, 6.555, 19.808], [9.421, 0.021, 20.397], [7.729, 1.275, 21.976], [0.73, 2.524, 23.559], [0.637, 1.047, 19.884], [2.481, 8.923, 23.99], [2.51, 7.884, 20.132], [0.732, 3.996, 22.17], [0.726, 1.274, 21.975], [2.481, 3.674, 23.988], [9.479, 6.479, 23.929], [7.728, 6.525, 21.974], [5.934, 0.417, 20.144], [2.539, 9.175, 18.508], [5.978, 6.481, 23.928], [9.48, 3.67, 23.982], [2.515, 5.306, 20.302], [2.483, 10.361, 22.462], [9.257, 9.117, 17.805], [5.98, 1.232, 23.931], [5.98, 5.111, 22.458], [9.815, 7.782, 16.303], [9.419, 5.39, 20.304], [7.749, 6.825, 19.755], [4.023, 1.349, 19.842], [7.73, 9.248, 22.171], [5.98, 10.361, 22.461], [9.481, 8.919, 23.982], [5.981, 3.673, 23.985], [7.871, 1.298, 19.885], [4.228, 6.522, 21.972], [6.042, 7.986, 20.068], [6.034, 5.406, 20.23], [4.491, 3.112, 19.123], [4.212, 5.534, 18.273], [4.23, 3.996, 22.171], [4.23, 7.773, 23.559], [9.254, 10.253, 16.015], [5.912, 9.946, 16.462], [7.731, 2.526, 23.559], [5.918, 9.423, 18.345], [5.92, 4.339, 18.36], [4.23, 9.246, 22.172], [4.035, 0.18, 18.284], [2.642, 4.171, 18.516], [4.303, 6.854, 19.864], [9.482, 10.361, 22.459], [0.734, 9.247, 22.172], [2.481, 5.111, 22.458], [7.73, 3.997, 22.17], [7.32, 2.885, 18.777], [2.079, 2.318, 19.166], [7.77, 5.414, 18.165], [9.615, 7.812, 19.463], [5.36, 6.2, 15.312], [9.481, 1.229, 23.931], [0.729, 6.522, 21.974], [0.687, 4.905, 18.451], [4.076, 4.73, 15.21], [7.849, 5.714, 15.346], [5.71, 3.85, 16.416], [1.405, 7.42, 18.033], [9.464, 3.192, 16.736], [2.411, 6.252, 14.971], [3.892, 2.962, 13.973], [2.318, 9.238, 16.349], [4.29, 8.158, 18.223], [3.872, 5.721, 13.135], [7.198, 1.551, 15.972], [1.146, 1.496, 15.83], [7.646, 8.05, 14.599], [9.299, 9.025, 14.393], [1.337, 7.58, 16.046], [7.505, 8.076, 18.015], [10.394, 0.25, 13.7], [5.171, 8.611, 14.446], [2.086, 6.972, 12.984], [2.738, 3.882, 16.549]]}, "structure_after_r2SCAN": {"cell_angstrom": [10.5, 10.5, 29.0], "elements": "O O O O Si O O Si O O O Si O O Si O O Si O O O O O O O O O O Si O Si O Si O O Si O Si O O O O Si O Si O O Si O O Si Si Si O O Si O O O O O Si Si O Si Si O Si Si Si O O O O O O O O O O Hf Hf Hf Hf Hf O Hf O O Hf Hf O O O O O O O O Hf O O O Hf Hf O Hf O O Hf Hf O Hf O O Hf O O O O O O Hf O O Hf Hf Hf O O Hf Hf Hf O Hf O O O O O O O O O Zr Ra O O O O O O O O Ra Ra O Zr Zr O O Ra Zr O", "tags": "01000010101100001000110010110110011101110110101010101000111111100011011021212121222121112212122222112212122111122221211112211211211122221111122111111111111111111111", "positions_angstrom": [[1.927, 1.31, 7.406], [8.171, 9.368, 12.334], [3.949, 4.829, 5.635], [0.362, 1.265, 5.285], [1.901, 1.433, 5.773], [4.692, 8.739, 5.15], [6.173, 6.371, 11.846], [2.369, 4.428, 5.765], [1.319, 1.386, 12.044], [0.579, 6.617, 7.208], [0.822, 6.124, 11.593], [4.758, 5.477, 11.808], [9.398, 4.539, 6.986], [5.057, 4.369, 7.835], [8.849, 8.543, 5.83], [2.846, 0.21, 5.258], [0.896, 9.296, 11.574], [0.757, 1.27, 8.522], [10.086, 7.746, 5.109], [2.122, 8.178, 5.63], [9.534, 0.69, 11.141], [8.721, 5.577, 11.343], [7.41, 8.107, 5.197], [7.438, 3.297, 8.211], [5.357, 2.507, 9.59], [5.612, 6.641, 6.444], [4.792, 8.0, 9.375], [2.179, 7.94, 9.606], [5.364, 5.053, 6.404], [0.024, 3.697, 11.568], [3.964, 2.834, 12.302], [6.166, 9.104, 7.269], [8.04, 3.655, 6.734], [2.686, 3.386, 11.43], [-0.032, 5.103, 9.307], [8.653, 8.29, 9.004], [9.86, 1.13, 7.718], [0.225, 0.193, 12.149], [4.42, 1.37, 11.698], [0.985, 2.434, 9.577], [2.357, 2.89, 5.211], [8.054, 9.678, 9.574], [7.308, 6.05, 10.687], [6.804, 4.389, 5.923], [1.249, 2.722, 11.148], [1.598, 4.3, 7.22], [3.39, 8.056, 11.858], [5.981, 8.136, 5.961], [6.883, 0.886, 11.104], [1.528, 5.65, 5.01], [5.438, 1.145, 10.432], [9.491, 1.085, 6.13], [6.076, 3.748, 8.916], [8.904, 10.156, 5.679], [3.611, 9.394, 7.456], [0.962, 7.053, 5.691], [5.152, 3.909, 11.938], [10.108, 8.067, 9.664], [7.651, 7.143, 9.558], [1.002, 10.315, 9.211], [6.562, 4.852, 9.948], [8.133, 10.346, 11.075], [3.57, 7.518, 10.326], [8.875, 8.168, 7.404], [4.966, 9.235, 8.348], [0.256, 5.11, 7.724], [3.892, 5.923, 10.489], [10.234, 5.156, 10.909], [3.306, 9.262, 5.857], [0.941, 8.912, 9.978], [5.077, -0.004, 9.362], [8.444, 2.309, 5.91], [2.061, 6.268, 23.821], [2.028, -0.18, 20.237], [2.057, 1.019, 23.824], [7.445, -0.089, 18.177], [5.559, 8.708, 23.88], [9.284, 2.197, 19.542], [3.806, 1.058, 21.87], [0.435, 7.82, 13.937], [9.06, 4.897, 22.35], [3.809, 2.312, 23.454], [0.31, 7.56, 23.451], [8.89, 3.814, 18.419], [7.308, 7.561, 23.451], [0.201, 10.002, 18.217], [0.36, 6.332, 19.698], [9.01, -0.205, 20.303], [7.308, 1.061, 21.869], [0.309, 2.31, 23.452], [0.227, 0.804, 19.772], [2.06, 8.709, 23.883], [2.085, 7.668, 20.047], [0.311, 3.782, 22.063], [0.305, 1.06, 21.868], [2.06, 3.46, 23.881], [9.058, 6.265, 23.822], [7.306, 6.311, 21.867], [5.52, 0.204, 20.038], [2.144, 8.945, 18.404], [5.557, 6.268, 23.822], [9.059, 3.456, 23.875], [2.115, 5.084, 20.207], [2.062, 10.147, 22.355], [8.852, 8.916, 17.649], [5.559, 1.019, 23.824], [5.559, 4.897, 22.351], [9.506, 7.592, 16.185], [9.001, 5.181, 20.219], [7.351, 6.63, 19.644], [3.604, 1.125, 19.726], [7.309, 9.034, 22.064], [5.559, 10.148, 22.354], [9.06, 8.705, 23.875], [5.56, 3.459, 23.878], [7.46, 1.068, 19.767], [3.807, 6.309, 21.865], [5.648, 7.757, 19.97], [5.606, 5.189, 20.154], [4.073, 2.899, 19.048], [3.81, 5.318, 18.172], [3.809, 3.782, 22.064], [3.809, 7.559, 23.452], [8.876, 10.059, 15.89], [5.535, 9.755, 16.361], [7.31, 2.312, 23.452], [5.514, 9.223, 18.2], [5.515, 4.122, 18.286], [3.809, 9.032, 22.065], [3.62, -0.045, 18.187], [2.238, 3.94, 18.413], [3.899, 6.63, 19.761], [9.061, 10.147, 22.352], [0.313, 9.033, 22.065], [2.06, 4.897, 22.351], [7.309, 3.784, 22.063], [6.919, 2.682, 18.712], [1.664, 2.061, 19.0], [7.347, 5.213, 18.104], [9.231, 7.586, 19.319], [5.065, 6.028, 15.367], [9.06, 1.015, 23.824], [0.308, 6.308, 21.867], [0.276, 4.664, 18.394], [3.789, 4.595, 15.201], [7.601, 5.516, 15.379], [5.33, 3.624, 16.366], [1.074, 7.133, 17.925], [9.018, 3.124, 16.622], [2.135, 6.074, 14.83], [3.748, 2.902, 13.888], [1.92, 9.029, 16.271], [3.892, 7.943, 18.156], [3.766, 5.724, 13.064], [6.869, 1.426, 15.886], [0.798, 1.304, 15.876], [7.481, 7.811, 14.351], [9.075, 8.854, 14.265], [1.019, 7.345, 15.951], [7.118, 7.869, 17.899], [10.313, 0.074, 13.675], [5.023, 8.354, 14.275], [1.958, 6.931, 12.917], [2.356, 3.707, 16.459]]}, "run_times": ["melt and quench of 2 cells with the learned potential PET-MAD, 64 runs (164 atoms): 1,951 to 5,797 s each on 4 vCPUs (AMD EPYC, Intel Xeon).", "r²SCAN relaxation, 128 runs (164 atoms): 260 to 1,866 s each on 16 vCPUs (AMD EPYC, Intel Xeon).", "HSE06 single point, 4 runs (164 atoms): 632 to 1,075 s each on 16 vCPUs (AMD EPYC, Intel Xeon)."]}